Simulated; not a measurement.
{"formula": "CsGeI3", "space_group": "R3m", "property": "effective masses", "method": {"name": "r²SCAN+rVV10 without spin–orbit coupling or phonons, as the bare bands' conductivity masses, averaged over each edge's carriers at 300 K", "program": "The DFT code and BoltzTraP2 26.3.1", "known_error": "In our tests against HSE06 with spin–orbit coupling, r²SCAN's mean masses were 8% off for the electrons of 12 semiconductors and 13% off for the holes of nine, which were mostly too light."}, "notes": ["A carrier's mass is the harmonic mean over directions.", "The distance to the next band is the least at one k-point, among the states within 0.1 eV of the edge.", "Spin–orbit coupling on its heavy atoms can change the masses markedly.", "Coordinates of k are in the reciprocal axes of the conventional cell."], "caution": "The crystal's structure or ground state is in some doubt; see the notes after the results.", "values": {"electron_mass_mₑ": 0.25, "electron_masses_by_direction_mₑ": {"in the ab plane": 0.39, "along c": 0.15}, "electron_density_of_states_mass_mₑ": 0.35, "effective_density_of_conduction_states_at_300_K_per_cm3": 5.1e+18, "conduction_bottom_at": "zone-boundary point k = (0, 0, 1.5)", "distance_to_the_next_conduction_band_eV": 0.22, "hole_mass_mₑ": 0.13, "hole_masses_by_direction_mₑ": {"in the ab plane": 0.15, "along c": 0.098}, "hole_density_of_states_mass_mₑ": 0.12, "effective_density_of_valence_states_at_300_K_per_cm3": 1.1e+18, "valence_top_at": "zone-boundary point k = (0, 0, 1.5)", "distance_to_the_next_valence_band_eV": 1.27}, "structure": {"cell": {"a": 8.323, "c": 10.508}, "sites": [["Cs", "3a", 0, 0, 0], ["Ge", "3a", 0, 0, 0.4681], ["I", "9b", 0.1657, 0.8343, 0.3367]], "relaxed_in": "r²SCAN+rVV10", "starting_structure": "a measured one from the Crystallography Open Database"}, "ground_state": {"method": "r²SCAN+rVV10", "program": "dft", "energy_above_hull_meV_per_atom": 0, "magnetic_order": "none"}, "notes_on_the_results": {"notes": ["The remaining notes are on the crystal's structure and ground state.", "At its size, the gap in r²SCAN+rVV10 is typically 20 to 40% too narrow, by our tests, and can be under half the real one."]}, "run_times": {"this_property": ["r²SCAN+rVV10 single point with band energies, 2 runs (5 atoms, 108 k-points): 15 s (bands at 35 k-points) and 24 s (bands at 124 k-points) on 4 vCPUs (AMD EPYC).", "r²SCAN+rVV10 single point with band energies, 4 runs (5 atoms, 108 k-points): from 8 s (bands at 259 k-points) to 12 s (bands at 264 k-points) on 16 vCPUs (AMD EPYC), summing to 41 s.", "BoltzTraP2, band interpolation and Boltzmann transport (5 atoms, 4 bands, 662 irreducible k-points): 24 s on 4 vCPUs (AMD EPYC).", "Together these used 15 vCPU-minutes."]}}